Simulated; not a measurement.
{"formula": "AmZnPO", "space_group": "R-3m", "property": "band gap", "method": {"name": "HSE06, without phonons or spin–orbit coupling", "program": "our DFT code", "known_error": "We have no test on such magnets, and in our tests on four magnetic dioxides of actinides HSE06 missed the measured gap by 0.3 eV on average."}, "notes": ["The least direct gap is taken within one spin.", "With americium this gap may depend on the code: in our one test, of its diiodide, VASP's was 0.4 eV narrower than our DFT code's.", "HSE06 with spin–orbit coupling isn't set up here for magnets.", "Spin–orbit coupling, which is left out, splits a partly filled f shell, and may change this gap markedly.", "Coordinates of k are in the reciprocal axes of the conventional cell.", "The remaining notes are on the crystal's structure and ground state.", "Nearly all the compounds of Am from which the hull is built are copies of like elements' compounds, so a missing competing phase is likelier than usual.", "A partly filled 5f shell has several states in r²SCAN, and a calculation can end in one that is up to 0.1 eV per atom above the lowest, with another gap and another ranking of the magnetic orders. In our tests, r²SCAN's volumes for metals with moments on americium ran from 4 to 15% too large. In our tests against measurement, r²SCAN bound trivalent americium too weakly, by about 0.8 eV for each Am atom, and tetravalent by 0.4. So it can make americium divalent where it really isn't.", "The ground state's moments on americium are the spins alone, without the orbital moments that spin–orbit coupling brings. In trivalent americium, the usual kind, the orbital moment cancels the spin, so americium may really have no moment.", "DFT can miss strong correlation in the 5f bands of americium, so the real states at the Fermi level may be quite different.", "r²SCAN can give a metal moments that are too large, or that the real one lacks, and can choose the wrong order."], "caution": "The crystal's structure or ground state is in some doubt; see the notes after the results.", "values": {"band_gap_eV": 0.45, "gap_type": "indirect", "valence_top_at": "zone-boundary point k = (0, 0, 1.5)", "conduction_bottom_at": "Γ", "least_direct_gap_eV": 0.52, "least_direct_gap_at": "Γ", "band_gap_with_spin_orbit_eV": null}, "structure": {"cell": {"a": 3.939, "c": 30.842}, "sites": [["Am", "6c", 0, 0, 0.1187], ["Zn", "6c", 0, 0, 0.3034], ["P", "6c", 0, 0, 0.3858], ["O", "6c", 0, 0, 0.1946]], "relaxed_in": "r²SCAN", "starting_structure": "a calculated one, made by putting other elements into a structure from the Materials Project or the Crystallography Open Database, with its cell estimated from like compounds, by learned potentials and a fit to DFT's volumes"}, "ground_state": {"method": "r²SCAN", "program": "our DFT code", "energy_above_hull_meV_per_atom": 0, "band_gap_eV": 0.0, "band_gap_with_spin_orbit_eV": 0.0, "magnetic_order": "ferromagnetic", "kind_of_order_is_decided_in_this_method": false}, "notes_on_the_results": {"notes": ["Both edges belong to the majority spin.", "The remaining notes are on the crystal's structure and ground state.", "The magnetic order is undecided, since the lowest states are too close to rank with confidence.", "Spin–orbit coupling takes the ground state's density of states at the Fermi level from 0.38 to 0.54 per eV per atom. So large a change may come from a sharp peak, and is then unreliable."]}, "run_times": {"this_property": ["Our DFT code, HSE06 single point with band energies, 3 runs (8 atoms, 98 k-points, spin-polarised): from 2.3 min (bands at 3 k-points) to 4.2 min (bands at 7 k-points) on 16 vCPUs (AMD EPYC), summing to 9.7 min.", "Our DFT code, PBEsol+U single point, 2 runs (8 atoms, 25 k-points, spin-polarised): 5 s each on 4 vCPUs (AMD EPYC).", "Our DFT code, PBEsol+U search for the lowest filling of the orbitals (8 atoms, 25 k-points, spin-polarised, light settings): 15 s on 4 vCPUs (AMD EPYC).", "Together these used 2.6 vCPU-hours."]}}